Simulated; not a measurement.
{"material": "amorphous B₃₉N₂₇H₂₃Si₁₁ at 2.801 g/cm³", "nominal_atomic_percent": {"B": 39.0, "H": 23.0, "N": 27.0, "Si": 11.0}, "how_its_cells_were_made": "Learned potentials (NEPs) cooled 6 melts of about 120 atoms (starting temperature 3600 to 4000 K) at 8.3 to 130 K/ps, at the stated density. Of several coolings of each, the amorphous one of lowest energy was annealed by the learned potential PET-MAD. The amorphous ones were 6 from NEP89. VASP, in r²SCAN+rVV10 without spin, then relaxed each glass's atoms at 0 K. Springs hindered gas molecules from forming while it was hot, and where there is Si they also hinder any O from bonding to C or H. The density is an input. So fast a quench leaves far more dangling bonds than a real film has, and the composition may really crystallise or unmix.", "cell": "Number 2 of 6. One cell's values scatter about the glass's.", "atoms_in_the_cell": {"B": 46, "H": 27, "N": 31, "Si": 13}, "structure": {"method": "A learned potential's quench, last relaxed in r²SCAN+rVV10 by our DFT code.", "cubic_cell_side_angstrom": 9.224, "positions_angstrom": {"B": [[3.99, 5.4, 6.75], [7.24, 6.85, 2.32], [4.42, 8.14, 6.63], [1.87, 0.07, 2.71], [8.6, 6.21, 0.71], [2.79, 0.5, 8.78], [5.2, 6.66, 6.69], [3.49, 6.83, 5.99], [1.93, 2.54, 0.83], [4.6, 8.59, 0.49], [4.23, 4.77, 2.38], [5.06, 5.85, 8.22], [3.28, 0.17, 7.05], [2.94, 2.59, 3.43], [8.63, 5.11, 3.63], [0.87, 3.38, 4.61], [6.24, 5.23, 3.95], [1.9, 1.35, 7.44], [2.4, 6.09, 7.06], [1.86, 4.87, 3.04], [1.05, 7.75, 4.53], [3.74, 2.17, 6.06], [3.39, 5.5, 8.46], [8.19, 6.49, 8.42], [5.62, 2.92, 3.28], [2.2, 4.18, 0.94], [2.39, 6.53, 4.65], [6.26, 0.95, 4.92], [7.68, 1.9, 2.22], [4.08, 0.88, 3.76], [0.11, 4.92, 1.48], [4.01, 1.56, 1.38], [1.17, 0.74, 8.78], [5.16, 7.62, 8.14], [3.59, 8.31, 8.37], [9.01, 1.24, 1.5], [5.33, 8.76, 5.33], [2.51, 6.98, 8.54], [3.05, 7.97, 4.43], [6.63, 5.91, 6.13], [0.56, 7.14, 2.57], [1.95, 0.94, 5.02], [6.93, 8.52, 4.44], [9.21, 1.53, 3.64], [1.1, 6.61, 5.83], [3.59, 2.88, 8.47]], "H": [[8.05, 2.07, 3.54], [6.14, 5.98, 4.99], [2.5, 5.38, 4.3], [8.89, 3.85, 1.67], [4.13, 1.07, 6.79], [4.48, 2.61, 1.56], [4.16, 4.37, 6.2], [5.26, 0.74, 5.72], [1.05, 4.81, 0.63], [6.5, 6.5, 1.41], [7.61, 6.55, 5.98], [4.17, 3.86, 4.2], [7.81, 0.12, 4.3], [6.99, 3.86, 1.87], [4.8, 2.69, 6.01], [0.1, 1.78, 5.73], [0.05, 7.61, 3.81], [5.92, 5.16, 8.61], [0.4, 8.96, 8.72], [7.47, 7.68, 5.04], [4.98, 4.67, 1.46], [5.46, 3.47, 7.65], [0.16, 5.91, 5.67], [1.65, 4.01, 5.56], [6.97, 1.19, 9.1], [4.3, 5.77, 4.28], [4.38, 5.84, 0.05]], "N": [[0.69, 1.87, 0.45], [8.8, 4.02, 4.55], [3.21, 1.71, 4.76], [1.69, 7.91, 2.04], [2.83, 4.21, 8.83], [1.93, 8.92, 4.2], [7.17, 1.75, 5.78], [3.11, 1.83, 0.23], [4.32, 8.61, 4.13], [7.6, 3.38, 8.9], [7.43, 5.75, 3.28], [6.92, 4.53, 6.6], [6.2, 3.81, 4.26], [4.17, 3.49, 3.25], [1.79, 3.51, 3.49], [0.28, 3.79, 7.5], [4.27, 7.55, 1.46], [5.52, 1.42, 3.66], [5.14, 0.6, 1.06], [1.94, 0.35, 6.38], [5.04, 2.88, 8.36], [0.59, 5.6, 2.83], [6.58, 2.93, 1.98], [8.56, 7.35, 1.72], [3.14, 1.16, 2.58], [6.52, 8.1, 2.99], [2.82, 5.19, 1.95], [0.59, 0.84, 2.67], [4.87, 5.8, 3.42], [0.69, 1.87, 4.9], [2.76, 2.6, 7.11]], "Si": [[4.94, 7.47, 2.95], [6.31, 0.5, 2.32], [7.04, 8.1, 8.22], [6.28, 2.46, 0.19], [0.72, 6.96, 7.91], [8.91, 2.43, 8.34], [1.88, 4.13, 7.14], [0.45, 8.56, 6.36], [2.72, 6.9, 1.21], [8.01, 4.67, 7.87], [7.87, 0.77, 7.05], [8.33, 8.8, 0.72], [7.35, 3.46, 5.39]]}}, "density": {"method": "It's an input.", "g_per_cm3": 2.8}, "pressure": {"method": "The static pressure at that density, in r²SCAN+rVV10 by our DFT code.", "known_error": "It was within 1.5 GPa of VASP's in 19 films. It depends on the quench, and isn't a prediction of a deposited film's stress.", "caution": "Some of these results are doubtful; see the notes after them.", "gpa": 22.1, "notes_on_the_results": {"caution": ["At this density the quenched network is strongly compressed, so the values below aren't those of a film that is free of stress."]}}, "thermal_conductivity": {"method": "Calculated by the harmonic theory of Allen and Feldman, in r²SCAN+rVV10 without spin, by our plane-wave PAW DFT code. That relaxed the cell's atoms again at its volume, to 0.003 eV/Å, and found its force constants by perturbation theory, at 500 eV and the k-point (¼, ¼, ¼). They were interpolated to 4×4×4 wavevectors, with the long-ranged forces of the Born charges. A mode's diffusivity sums its couplings to the others by the heat flux, and we gave that sum's delta function a Gaussian's standard deviation of 2.3 meV, which is four spacings of the lower half of the modes. The modes have Bose–Einstein statistics, and the structure is frozen at every temperature. Anharmonicity, the long free paths of sound waves, any electrons' heat and a film's interfaces are left out.", "known_error": "It failed its check, and can read far too low. For 17 films of silicon nitride, silicon and carbon at room temperature, it gave a median 0.7 of the measured value, and 0.4 to 1.0 for eight in ten. It told them apart no better than one constant does. Hydrogenated silicon came out at a third of the measured value, and a bulk diamond-like carbon at under a tenth. Three carbon films read 0.8 to 1.5 at room temperature, and 0.4 to 0.9 at 100 K.", "cautions": ["Some of these results are doubtful; see the notes after them."], "at_300_k_w_per_m_k": 1.32, "along_x_y_and_z_at_300_k_w_per_m_k": [1.33, 1.48, 1.16], "by_temperature_w_per_m_k": {"100 K": 0.431, "150 K": 0.723, "200 K": 0.968, "250 K": 1.17, "300 K": 1.32, "400 K": 1.55, "500 K": 1.69, "600 K": 1.79}, "notes_on_the_results": {"cautions": ["In this cell, halving or doubling the Gaussian changes the value at 100 K by 23%."]}}, "dielectric_response": {"method": "Perturbation theory in r²SCAN+rVV10 by our DFT code, on a shifted 2×2×2 mesh, with the ions' part from the harmonic modes at Γ. One soft mode can dominate that part in a cell.", "known_error": "These weren't checked against measurements, and defect levels in a quenched cell's gap can inflate them. In 16 cells the electronic constant was a median 7% above that of a method in VASP, and the static one 11%.", "electronic_dielectric_constant": 7.06, "static_dielectric_constant": 12.0, "mean_born_charges_e": {"B": 0.97, "H": -0.26, "N": -2.37, "Si": 2.76}}, "run_times": ["r²SCAN+rVV10 relaxation, perturbation theory with a field and Allen–Feldman sums in our DFT code (117 atoms): 515 s on 16 vCPUs (AMD EPYC)."]}